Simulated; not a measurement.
{"formula": "Y6FeTe2", "space_group": "P-62m", "property": "orbital make-up of the electronic states", "method": {"name": "r²SCAN+rVV10, with Löwdin's projections of the states", "program": "our DFT code", "known_error": "In our tests on 61 crystals, our DFT code and VASP agreed within 0.05 eV on a centre and 1 point on a share nine times in ten, but another choice of orbitals often changes a share by 10 to 60% of itself, and typically moves a centre by 0.1 eV, or by 0.3 for an early metal's d and 0.7 for a metal's p."}, "notes": ["Our DFT code projects the states on free atoms' orbitals, made orthogonal by Löwdin's method, and our own script averages over energy, so counts and shares are approximate.", "A shell's centre is the mean energy of the middle 80% of its filled states, over all its element's atoms, and its marks are the means around their 10% and 90% points. Its count includes its share of the bonds, so a formally empty shell has one too.", "Energies are from the Fermi level, and states are counted down to −12 eV, or −17 for Y 4d, Te 5s and Te 5p. A shell may have gaps between its marks, so its centre is a mean and needn't be a level. Weight in a distant band can pull a mark far out, and the centre too.", "Densities of states are of both spins, and are converged to about 5%, except beside narrow peaks and in dips. Those at the Fermi level are averaged over about 0.1 eV, so beside a steep edge they take in its tail.", "The rest of the states lies in shells that aren't named, such as most elements' outer s, or in no orbital, as between the atoms. Most metals' empty p shells aren't projected on, so their neighbours' counts and shares take in part of that weight.", "The d shell of Y is wide enough to take in part of the neighbours' states, so its weight in the filled states and at the Fermi level can be too high.", "These states are calculated without spin–orbit coupling, which would split Te 5p.", "The remaining notes are on the crystal's structure and ground state.", "r²SCAN+rVV10 can give a metal moments that are too large, or that the real one lacks, and can choose the wrong order."], "structure": {"cell": {"a": 8.3, "c": 4.067}, "sites": [["Y", "3f", 0.3991, 0, 0], ["Y", "3g", 0.7608, 0, 0.5], ["Fe", "1a", 0, 0, 0], ["Te", "2d", "1/3", "2/3", 0.5]], "relaxed_in": "r²SCAN+rVV10", "starting_structure": "a calculated one from the Alexandria database"}, "values": {"filled_shells": {"Y 4d": {"electrons_per_atom": 2.2, "centre_eV": -1.58, "lower_mark_eV": -5.2, "upper_mark_eV": -0.2}, "Fe 3d": {"electrons_per_atom": 6.7, "centre_eV": -2.47, "lower_mark_eV": -3.2, "upper_mark_eV": -0.8}, "Te 5s": {"electrons_per_atom": 1.6, "centre_eV": -12.61, "lower_mark_eV": -12.9, "upper_mark_eV": -11.8}, "Te 5p": {"electrons_per_atom": 4.4, "centre_eV": -4.45, "lower_mark_eV": -5.4, "upper_mark_eV": -2.8}}, "states_at_the_fermi_level_per_eV_per_atom": 0.85, "mean_states_per_eV_per_atom_in_ranges_from_the_fermi_level": {"−1.5 to 0 eV": 0.94, "−0.3 to 0 eV": 0.73, "0 to 0.3 eV": 0.77, "0 to 1.5 eV": 0.9}, "shares_at_the_fermi_level_percent": {"Y 4d": 80, "Fe 3d": 7, "Te 5p": 1, "the rest": 12}, "states_at_the_fermi_level_per_eV_per_atom_of_its_element": {"Y 4d": 1.01, "Fe 3d": 0.52, "Te 5s": 0.005, "Te 5p": 0.05}}, "ground_state": {"method": "r²SCAN+rVV10", "program": "our DFT code", "energy_above_hull_meV_per_atom": 28, "magnetic_order": "ferromagnetic"}, "notes_on_the_results": {"notes": ["Within 1.5 eV of the Fermi level the density of states, per eV and atom and averaged over about 0.1 eV, is highest (1.33) at −0.80 eV. Within 1.5 eV of the Fermi level it is lowest (0.67) at −0.20 eV."]}, "run_times": {"this_property": ["Our DFT code, r²SCAN+rVV10 single point with density of states (9 atoms, 225 k-points, 1,296-point k-mesh for the density of states, spin-polarised): 69 s on 16 vCPUs (AMD EPYC)."]}}